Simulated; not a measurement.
{"formula": "FeOF", "space_group": "P2_1/c", "property": "electric field gradients and quadrupole couplings", "method": {"name": "r²SCAN+U (U = 2.5 eV on Fe)", "program": "dft", "known_error": "In our tests on 74 crystals, none a known magnet or with a U, 83 quadrupole couplings lay typically 10% from the measured ones, but small ones can be far off, and in four salts with nearly degenerate d orbitals Fe's Mössbauer splittings were mostly 1.6 to 3 times too large."}, "notes": ["The gradients are for atoms at rest. Vzz is the tensor's principal value of largest size. A coupling is the size of eQVzz/h, for the isotope's tabulated quadrupole moment Q (Stone, IAEA, INDC(NDS)-0833, 2021).", "The gradients are those of the magnetic state, whose order, uneven filling of the orbitals or slight distortion can give a site a gradient or an asymmetry that the structure's symmetry forbids. Where it makes a site's atoms differ, the largest is given. An NQR line leaves out the hyperfine field of that order, which would split it.", "The remaining notes are on the crystal's structure and ground state.", "In our tests on oxides, the gap in r²SCAN with a U missed measured ones by 0.5 eV on average, and was about as often too wide as too narrow.", "r²SCAN+U can choose the wrong magnetic order, or give one to a crystal that really has none."], "caution": "Some of these results are doubtful; see the notes after them.", "structure": {"cell": {"a": 5.016, "b": 4.632, "c": 5.666, "beta": 91.19}, "sites": [["Fe", "4e", 0.219, 0.0263, 0.1667], ["O", "4e", 0.0817, 0.2257, 0.8891], ["F", "4e", 0.4241, 0.7353, 0.3734]], "relaxed_in": "r²SCAN+U (U = 2.5 eV on Fe)", "starting_structure": "a calculated one from the Materials Project"}, "values": {"sites": {"Fe": {"Vzz_1e21_V_per_m2": -2.9, "asymmetry": 0.49}, "O": {"Vzz_1e21_V_per_m2": -5.65, "asymmetry": 0.57, "Vzz_axis": "at 83° to its shortest bond (to Fe)", "isotope": "17O", "quadrupole_coupling_size_MHz": 3.5, "highest_NQR_line_MHz": 0.994}, "F": {"Vzz_1e21_V_per_m2": -7.75, "asymmetry": 0.88}}}, "ground_state": {"method": "r²SCAN+U", "program": "dft", "energy_above_hull_meV_per_atom": 14, "magnetic_order": "antiferromagnetic"}, "notes_on_the_results": {"notes": ["By Löwdin's projections, O's p orbital along the axis of Vzz holds 1.80 electrons, and the two across it 1.68 each on average. These counts move charge from anions to cations, so they compare only between sites with like neighbours, and to about 0.03 electron. In our tests an imbalance of under 0.2 electron followed the gradient poorly.", "Where the asymmetry is near 1, Vzz's sign and axis say little.", "The remaining notes are on the crystal's structure and ground state.", "Another structure of this formula, one from the Materials Project in space group P4_2/m, lies 12 meV per atom below the crystal."]}, "run_times": {"this_property": ["r²SCAN+U single point with electric field gradients (12 atoms, 300 k-points, spin-polarised): 59 s on 16 vCPUs (Intel Xeon).", "r²SCAN+U single point (12 atoms, 300 k-points, spin-polarised): 71 s on 16 vCPUs (Intel Xeon).", "Together these used 35 vCPU-minutes."]}}